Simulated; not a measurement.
{"formula": "CrRh8", "space_group": "I4/mmm", "property": "electric field gradients and quadrupole couplings", "method": {"name": "r²SCAN", "program": "dft", "known_error": "In our tests on 74 crystals, none a known magnet or with a U, 83 quadrupole couplings lay typically 10% from the measured ones, but small ones can be far off, and in four salts with nearly degenerate d orbitals Fe's Mössbauer splittings were mostly 1.6 to 3 times too large."}, "notes": ["The gradients are for atoms at rest. Vzz is the tensor's principal value of largest size. A coupling is the size of eQVzz/h, for the isotope's tabulated quadrupole moment Q (Stone, IAEA, INDC(NDS)-0833, 2021). A site's number counts its element's sites in the structure's order.", "The gradients are those of the magnetic state, whose order, uneven filling of the orbitals or slight distortion can give a site a gradient or an asymmetry that the structure's symmetry forbids. Where it makes a site's atoms differ, the largest is given. An NQR line leaves out the hyperfine field of that order, which would split it.", "The remaining notes are on the crystal's structure and ground state.", "r²SCAN puts the magnetic metals Cr, Fe and Co too low in energy beside many of their compounds, so one that has been made can seem unstable, most of all where that element is among its competing phases.", "r²SCAN can give a metal moments that are too large, or that the real one lacks, and can choose the wrong order."], "caution": "Some of these results are doubtful; see the notes after them.", "values": {"sites": {"Cr": {"Vzz_1e21_V_per_m2": -0.07, "asymmetry": 0.0, "Vzz_axis": "along c", "isotope": "53Cr", "quadrupole_coupling_size_MHz": 0.237, "highest_NQR_line_MHz": 0.119}, "Rh1": {"Vzz_1e21_V_per_m2": -0.46, "asymmetry": 0.18}, "Rh2": {"Vzz_1e21_V_per_m2": 0.6, "asymmetry": 0.22}}}, "structure": {"cell": {"a": 8.054, "c": 3.789}, "sites": [["Cr", "2a", 0, 0, 0], ["Rh", "8h", 0.3359, 0.3359, 0], ["Rh", "8i", 0.3311, 0, 0]], "relaxed_in": "r²SCAN", "starting_structure": "a calculated one, made by putting other elements into a structure from the Materials Project or the Crystallography Open Database and relaxing it with the learned potential PET-OMat"}, "ground_state": {"method": "r²SCAN", "program": "dft", "energy_above_hull_meV_per_atom": 3, "magnetic_order": "ferrimagnetic"}, "notes_on_the_results": {"notes": ["By Löwdin's projections, Cr's d orbitals hold 4.91 electrons, and dxy + dx²−y² − (dxz + dyz)/2 − dz² is +0.02, with z along the axis of Vzz. These counts move charge from anions to cations, so they compare only between sites with like neighbours, and to about 0.03 electron. A positive imbalance makes Vzz more positive, but uneven p orbitals, which aren't counted, often outweigh it.", "At Rh1 and Rh2, a coarser mesh of k-points may change the gradient by up to a quarter, or by 0.04 × 10²¹ V/m² where it is small."]}, "run_times": {"this_property": ["r²SCAN single point with electric field gradients, 2 runs (9 atoms, spin-polarised): 47 s (1,536 k-points) and 68 s (3,000 k-points) on 16 vCPUs (AMD EPYC).", "r²SCAN single point (9 atoms, 648 k-points, spin-polarised): 53 s on 4 vCPUs (AMD EPYC).", "Together these used 34 vCPU-minutes."]}}